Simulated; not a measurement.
{"formula": "C8H7ClO2S", "space_group": "P2_1/c", "property": "relaxed structure and formation energy", "method": {"name": "r²SCAN+rVV10", "program": "dft", "known_error": "On molecular and organic crystals with hydrogen in our tests, none with a Hubbard U, it put 14 formation energies 0.1 eV per atom below their measured enthalpies, and made volumes 5% too small, on average. Its competing phases and elements may have used any of our builds. Put on one zero, their energies agreed within 0.13 meV per atom in nine of ten, but about one magnetic run in fifty ended in another state."}, "notes": ["The hull is built from a list of measured and predicted phases of these elements, in the same method. Most of those were relaxed by a learned potential and then loosely by DFT, which in a few left the potential's cell as it was.", "The formation energy leaves out zero-point energy, which matters with so much hydrogen.", "The cohesive energy is relative to free atoms, and not to free molecules.", "An organic compound can lie far above the hull and still keep, since its bonds change only over high barriers.", "The groups are judged by their atoms' distances, and leave out bonds to metals.", "A label such as C1 counts that element's sites, in the structure's order.", "The formation energy is relative to graphite, H₂ molecules, O₂ molecules, orthorhombic S₈ and Cl₂ molecules.", "Our list of phases has no other structure of this formula, so none was compared.", "In a crystal of molecules, the gap in r²SCAN+rVV10 was typically 35 to 45% narrower than by G₀W₀ in our tests."], "structure": {"cell": {"a": 5.625, "b": 5.105, "c": 28.579, "beta": 101.73}, "sites": [["C", "4e", -0.0021, 0.0338, 0.3256], ["C", "4e", 0.0986, 0.6548, 0.8007], ["C", "4e", 0.1146, 0.7153, 0.4677], ["C", "4e", 0.131, 0.138, 0.3683], ["C", "4e", 0.2165, 0.5009, 0.4418], ["C", "4e", 0.3355, 0.7376, 0.8183], ["C", "4e", 0.3705, 0.0575, 0.3847], ["C", "4e", 0.4731, 0.6306, 0.8596], ["H", "4e", -0.0069, 0.7368, 0.7681], ["H", "4e", 0.1864, 0.5993, 0.1882], ["H", "4e", 0.2085, 0.5053, 0.0123], ["H", "4e", 0.3052, 0.1406, 0.9684], ["H", "4e", 0.3556, 0.5833, 0.4244], ["H", "4e", 0.3423, 0.1959, 0.6272], ["H", "4e", 0.4801, 0.1369, 0.4171], ["O", "4e", 0.1041, 0.2427, 0.5367], ["O", "4e", 0.2836, 0.649, 0.9958], ["S", "4e", 0.0265, 0.6429, 0.6014], ["Cl", "4e", 0.4594, 0.5204, 0.2877]], "relaxed_in": "r²SCAN+rVV10", "before_relaxation": {"source": "a measured one from the Crystallography Open Database", "space_group": "P2_1/c", "cell": {"a": 5.574, "b": 5.312, "c": 29.558, "beta": 100.27}, "sites": [["C", "4e", 0.0048, 0.0932, 0.3259], ["C", "4e", 0.1026, 0.5866, 0.8014], ["C", "4e", 0.1153, 0.7248, 0.4666], ["C", "4e", 0.1319, 0.1812, 0.3681], ["C", "4e", 0.2135, 0.5184, 0.4407], ["C", "4e", 0.3338, 0.6806, 0.8183], ["C", "4e", 0.3643, 0.0858, 0.384], ["C", "4e", 0.4644, 0.5936, 0.8594], ["H", "4e", 0.0148, 0.6454, 0.7737], ["H", "4e", 0.1488, 0.6581, 0.1857], ["H", "4e", 0.2214, 0.5578, 0.0104], ["H", "4e", 0.2777, 0.1156, 0.9618], ["H", "4e", 0.3456, 0.5826, 0.4266], ["H", "4e", 0.3804, 0.1561, 0.6295], ["H", "4e", 0.4531, 0.1441, 0.4117], ["O", "4e", 0.1008, 0.2202, 0.5384], ["O", "4e", 0.284, 0.6631, 0.9958], ["S", "4e", 0.0225, 0.602, 0.6025], ["Cl", "4e", 0.4558, 0.5879, 0.2876]]}}, "values": {"formation_energy_eV_per_atom": -0.263, "energy_above_hull_meV_per_atom": 198, "cohesive_energy_eV_per_atom": 4.9, "band_gap_eV": 3.16, "gap_is_direct": false, "least_direct_gap_eV": 3.17, "density_g_per_cm3": 1.68, "volume_Å3_per_atom": 10.57, "magnetic_order": "none", "covalent_groups_of_non_metals_per_formula_unit": {"C8H7ClO2S": 1}, "dimensions_of_bonding": 0, "is_polar": false, "nearest_neighbours_Å": {"H–O": 1.01, "C–H": 1.08, "C–O": 1.23, "C–C": 1.38, "C–Cl": 1.74, "C–S": 1.76}, "neighbours": {"C1, C2, C7 and C8": "1 H at 1.08 Å and 2 C at 1.38 to 1.40 Å (C–C–C 119 to 121°)", "C3": "2 O at 1.23 and 1.31 Å (124° apart) and 1 C at 1.50 Å", "C4": "2 C at 1.40 Å (119° apart) and 1 S at 1.76 Å", "C5": "2 H at 1.09 Å (108° apart), 1 C at 1.50 Å and 1 S at 1.80 Å (C–C–S 109°)", "C6": "2 C at 1.39 Å (121° apart) and 1 Cl at 1.74 Å", "H1, H2, H4, H5, H6 and H7": "1 C at 1.08 to 1.09 Å", "H3": "1 O at 1.01 Å, facing 1 O at 1.61 Å (O–H···O 175°)", "O1": "1 C at 1.23 Å", "O2": "1 H at 1.01 Å and 1 C at 1.31 Å", "S": "2 C at 1.76 and 1.80 Å (102° apart)", "Cl": "1 C at 1.74 Å"}, "lowest_mixture_of_other_formulas": [{"formula": "C", "share_of_atoms": 0.395}, {"formula": "(H3O)Cl·2H2O", "space_group": "Cc", "share_of_atoms": 0.289, "formation_energy_eV_per_atom": -1.036, "structure_is_from": "the Materials Project"}, {"formula": "CH4", "space_group": "I-43m", "share_of_atoms": 0.132, "formation_energy_eV_per_atom": -0.258, "structure_is_from": "the Materials Project"}, {"formula": "(H3O)Cl", "space_group": "R3m", "share_of_atoms": 0.132, "formation_energy_eV_per_atom": -0.969, "structure_is_from": "the Materials Project"}, {"formula": "S", "share_of_atoms": 0.053}], "energy_above_that_mixture_meV_per_atom": 198}, "measured": ["Measured at 291 K: a = 5.574 Å, b = 5.312 Å, c = 29.558 Å and β = 100.27° (Ma, Acta Crystallographica E, 2007; COD 2212076). The relaxed volume is 6.7% smaller. In the measured cell, the relaxed fractional coordinates put the farthest atom 0.52 Å from its measured place."], "notes_on_the_results": {"notes": ["DFT reaches this structure both by itself and after a learned potential has taken the relaxation's first steps. No distortion of lower symmetry was looked for, except any that an order of spins or orbitals brings, so the crystal may be unstable against one.", "Its volume ends 7% smaller than in the measured structure from which it began. The calculation leaves out thermal and zero-point expansion.", "The strongest bonds, judged by their lengths, form separate C₈H₇O₂SCl groups, and the shortest contact between those is H–O at 1.61 Å. Between atoms other than H it is O–O at 2.62 Å.", "No moments survive from a start with parallel spins.", "The band gap is indirect, from a point near k = (0.5, 0.3, −1) to the zone-boundary point k = (0.5, 0, −1). The least direct gap lies at the zone-boundary point k = (0.5, 0, −1). Here k is in the reciprocal axes of the conventional cell."]}, "run_times": {"relaxation_and_ground_state": ["The learned potential PET-MAD, first guess at the structure, which DFT may not use (76 atoms): 28 s on 4 vCPUs (AMD EPYC).", "r²SCAN+rVV10 single point, 2 runs (76 atoms, 18 k-points, spin-polarised): 10 to 23 s each on 16 vCPUs.", "r²SCAN+rVV10 relaxation, 4 runs (76 atoms): from 10 s (12 k-points, 8 steps) to 57 s (18 k-points, 16 steps) on 16 vCPUs, summing to 1.8 min.", "r²SCAN+rVV10 single point with band energies, 2 runs (76 atoms, 18 k-points): 24 s (bands at 43 k-points) and 30 s (bands at 27 k-points) on 16 vCPUs (Intel Xeon).", "Together these used 54 vCPU-minutes."]}}